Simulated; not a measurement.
{"material": "ZrO2 with Sr on 3.12% of the cation sites and compensating vacancies on 1.56% of the O sites, as a (001) film at -1% biaxial strain", "series": ["Fluorite oxides with 1 Sr on cation sites and 1 anion vacancy, in a cell of 32 formula units, as a (001) film at -1% strain: the host changes", "ZrO2 with 1 Sr on cation sites and 1 anion vacancy, in a cell of 32 formula units, as a (001) film: the strain changes", "ZrO2 with 1 X on cation sites and 1 anion vacancy, in a cell of 32 formula units, as a (001) film at -1% strain: the element X changes"], "method": "Plane-wave PAW DFT in our DFT code, with static nuclei, in a neutral periodic cell of 32 formula units, Zr31SrO63. Structures were searched with the learned potential PET-MAD, which also proposed the steps, and relaxed on r²SCAN+rVV10's forces at the k-point (¼, ¼, ¼). Values in r²SCAN, PBEsol and LDA are each relaxed again in that functional, on its own lattice, and HSE06's are single points on the r²SCAN+rVV10 structures. Energies, gaps and charges are taken on four k-points that include Γ, after a search for lower electronic states, which also tries spin in the main method, and in the others if the gap is narrow. A gap is between the last filled and the first empty level there, a defect's included. The smooth cutoff is centred at 570 eV, or 510 eV in HSE06. The film is a bulk cell with no surfaces, whose plane is held at this strain from the same composition's stress-free polar phase (positive is tensile). It can stretch and shear out of that plane. The polar phase's long axis is a, its polar and spacer layers alternate along b, and its polar axis is c. Space groups are those of the pure oxides. Each phase was tested for a plateau by relaxing its atoms further, towards 0.001 eV/Å, and then its cell if they moved, and any fall of over 0.5 meV per formula unit was kept. The cations are in one fixed quasi-random arrangement. Coordinations are Hoppe's effective ones, with their weighted bond lengths. PET-MAD tried each compensating vacancy or guest anion on each site in turn, separately in each stress-free phase. The search for the tetragonal phase leans against forms in which Hf and Zr lose their eighth bond, and of two searches for a sevenfold phase, one that keeps it whole is preferred to one that half collapses. Each rival phase is clamped to the same plane, in the lowest of the orientations that fit it best. The polar phase has the film's named orientation, and is listed again in its own lowest one, which is the fair match for its rivals. Lattices are in the first one's axes. The orientations that are tried follow the pure phase's shape and symmetry, so with dopants or vacancies an untried one can lie lower. The other methods keep the main one's orientations, which needn't be their lowest, as the functionals differ in how far they favour a denser one. A phase that wasn't found may last in an orientation that fits less well. Two cells' levels are lined up by the mean electrostatic potential at their O atoms. There is no vibrational, surface or interface energy.", "known_errors": ["The checks against measurements give mean differences, for r²SCAN+rVV10 unless another method is named. Our marks were set beforehand. A value's is in brackets, and changes between compositions or stresses have to be within 50% of their size, with 80% going the right way.", "The polar phase's lattice constants, against measured ones of HfO2 with Ce, Y or Zr and of ZrO2: 0.6% off on 16 values (mark 1%). This met our marks.", "The HSE06 gap, against a film of Hf0.5Zr0.5O2: 6% too high on 1 value (mark 10%). This met our marks.", "The tetragonal phase's energy over the monoclinic's at 0 K, against the heats of that change in hot HfO2 and ZrO2: 28% too high on 2 values (mark 30%); the change is 98% off. This missed our marks.", "Whether the dopants with which one lab found a high remanent polarisation (Y, La, Sr, Ba, Nd, Sm and Er) favour polar over monoclinic HfO2, at 6.25%, more than those with a low one (Al, Ga, In, Mg, Co and Ni): 42 of 42 pairs go the right way. This met our marks. The order within either group wasn't tested.", "Which way HfO2's phases move with more Y, Sr, Ba, Mg or Ce, against experiment: 5 of 6 go the right way. This met our marks. The wrong one is Mg's.", "Other dopants weren't checked, nor the effects of vacancies or strain.", "VASP's r²SCAN+rVV10 differs by 6% on 23 energies (of 36 meV per formula unit on average).", "In undoped crystals, on 33 energies (of 47 meV per formula unit on average), the differences from the RPA are 6% for r²SCAN+rVV10, 33% for r²SCAN, 13% for PBEsol, 35% for LDA and 50% for HSE06.", "A doped cell's stress-free phases are searched twice, the second time harder. So a lower form may remain.", "Another quasi-random arrangement of the dopants changed 84 energies between phases by 24% on average, and 28 meV per formula unit at most."], "energy_over_the_polar_phase_meV_per_formula_unit": {"monoclinic (P2₁/c)": {"r²SCAN+rVV10": -14.7, "r²SCAN": -28.6, "PBEsol": -30.3, "LDA": -17.1, "HSE06": -37.4, "methods_agree_on_the_sign": "yes"}, "antipolar orthorhombic (Pbca)": {"r²SCAN+rVV10": -18.3, "r²SCAN": -15.5, "PBEsol": -15.2, "LDA": -16.3, "HSE06": -13.2, "methods_agree_on_the_sign": "yes"}, "tetragonal (P4₂/nmc)": {"r²SCAN+rVV10": 20.5, "r²SCAN": 24.1, "PBEsol": 19.1, "LDA": 4.0, "HSE06": 24.1, "methods_agree_on_the_sign": "yes"}, "best-oriented polar": {"r²SCAN+rVV10": 0.0, "r²SCAN": 0.0, "PBEsol": 0.0, "LDA": 0.0, "HSE06": 0.0, "methods_agree_on_the_sign": "too close to tell"}}, "lowest_of_these": {"r²SCAN+rVV10": "antipolar", "r²SCAN": "monoclinic", "PBEsol": "monoclinic", "LDA": "monoclinic or antipolar (within 2 meV)", "HSE06": "monoclinic"}, "changes": {"from": "ZrO2 with Sr on 3.12% of the cation sites and compensating vacancies on 1.56% of the O sites, as a (001) film at 0% biaxial strain", "the monoclinic (P2₁/c) phase's energy over that of the polar phase in the film's named orientation, in meV per formula unit": {"r²SCAN+rVV10": 3.5, "r²SCAN": 2.7, "PBEsol": 4.2, "LDA": 5.3, "methods_agree_on_the_sign": "yes"}, "the antipolar orthorhombic (Pbca) phase's energy over that of the polar phase in the film's named orientation, in meV per formula unit": {"r²SCAN+rVV10": -6.3, "r²SCAN": -6.7, "PBEsol": -5.7, "LDA": -5.2, "HSE06": -6.9, "methods_agree_on_the_sign": "yes"}, "the tetragonal (P4₂/nmc) phase's energy over that of the polar phase in the film's named orientation, in meV per formula unit": {"r²SCAN+rVV10": -5.0, "r²SCAN": -0.3, "LDA": -10.9, "HSE06": -4.7, "methods_agree_on_the_sign": "too close to tell", "note": "The other case's record lists a doubt on this."}, "the best-oriented polar phase's energy over that of the polar phase in the film's named orientation, in meV per formula unit": {"r²SCAN+rVV10": 0.0, "r²SCAN": 0.0, "PBEsol": 0.0, "LDA": 0.0, "HSE06": 0.0, "methods_agree_on_the_sign": "too close to tell"}, "the polar phase's gap, in eV": {"r²SCAN+rVV10": 0.05, "r²SCAN": 0.04, "PBEsol": 0.03, "LDA": 0.04, "HSE06": 0.05, "methods_agree_on_the_sign": "too close to tell"}, "the polar phase's last filled and first empty levels, in eV": {"HSE06": [0.01, 0.06]}}, "phases": {"polar orthorhombic (Pca2₁)": {"search": "PET-MAD relaxed 17 starts, of which 17 kept this phase, and r²SCAN+rVV10 refined 1.", "r²SCAN+rVV10": {"a_b_c_A": [5.229, 5.015, 5.14], "volume_per_cation_site_A3": 33.7, "by_element": {"Sr": {"coordination": 6.3, "bond_A": 2.435, "bader_charge_e": 1.59}, "Zr": {"coordination": 6.7, "bond_A": 2.136, "bader_charge_e": 2.68}, "O": {"coordination": 3.4, "bond_A": 2.136, "bader_charge_e": -1.35}}, "mean_anion_shifts_from_fluorite_A": {"tetragonal_along_a": 0.344, "polar_along_c": 0.291, "antipolar_along_c": 0.286}, "mean_stress_in_the_plane_GPa": -4.5, "rms_shift_from_the_pure_phase_A": 0.11}, "r²SCAN": {"a_b_c_A": [5.244, 5.027, 5.153]}, "PBEsol": {"a_b_c_A": [5.214, 5.005, 5.129]}, "LDA": {"a_b_c_A": [5.17, 4.971, 5.09], "angles_deg": [90.0, 90.1, 90.0]}, "gap_eV": {"r²SCAN+rVV10": 4.01, "r²SCAN": 4.04, "PBEsol": 3.55, "LDA": 3.53, "HSE06": 5.12}, "lowest_sites_found": [{"what": "anion vacancy", "bonded_sites": ["Sr", "Zr", "Zr"], "nearest_dopant_A": 2.0}]}, "monoclinic (P2₁/c)": {"search": "PET-MAD relaxed 18 starts, of which 18 kept this phase, and r²SCAN+rVV10 refined 2.", "r²SCAN+rVV10": {"a_b_c_A": [5.229, 5.015, 5.33], "angles_deg": [98.0, 90.0, 90.0], "volume_per_cation_site_A3": 34.6, "by_element": {"Sr": {"coordination": 5.6, "bond_A": 2.394, "bader_charge_e": 1.59}, "Zr": {"coordination": 6.6, "bond_A": 2.129, "bader_charge_e": 2.67}, "O": {"coordination": 3.4, "bond_A": 2.131, "bader_charge_e": -1.34}}, "mean_stress_in_the_plane_GPa": -5.0}, "r²SCAN": {"a_b_c_A": [5.244, 5.027, 5.364], "angles_deg": [98.2, 90.0, 90.0]}, "PBEsol": {"a_b_c_A": [5.214, 5.005, 5.339], "angles_deg": [98.4, 90.0, 90.0]}, "LDA": {"a_b_c_A": [5.17, 4.971, 5.288], "angles_deg": [98.4, 90.0, 90.0]}, "gap_eV": {"r²SCAN+rVV10": 4.18, "r²SCAN": 4.22, "PBEsol": 3.68, "LDA": 3.65, "HSE06": 5.26}, "last_filled_and_first_empty_levels'_shifts_from_the_polar_phase_eV": {"HSE06": [-0.07, 0.07]}, "lowest_sites_found": [{"what": "anion vacancy", "bonded_sites": ["Sr", "Zr", "Zr"], "nearest_dopant_A": 2.1}]}, "antipolar orthorhombic (Pbca)": {"search": "PET-MAD relaxed 19 starts, of which 19 kept this phase, and r²SCAN+rVV10 refined 2.", "r²SCAN+rVV10": {"a_b_c_A": [5.229, 5.015, 5.134], "angles_deg": [89.8, 89.9, 90.0], "volume_per_cation_site_A3": 33.66, "by_element": {"Sr": {"coordination": 6.3, "bond_A": 2.448, "bader_charge_e": 1.59}, "Zr": {"coordination": 6.7, "bond_A": 2.14, "bader_charge_e": 2.68}, "O": {"coordination": 3.4, "bond_A": 2.14, "bader_charge_e": -1.35}}, "mean_stress_in_the_plane_GPa": -3.0}, "r²SCAN": {"a_b_c_A": [5.244, 5.027, 5.147], "angles_deg": [89.8, 89.9, 90.0]}, "PBEsol": {"a_b_c_A": [5.214, 5.005, 5.123], "angles_deg": [89.8, 89.9, 90.0]}, "LDA": {"a_b_c_A": [5.17, 4.971, 5.084], "angles_deg": [89.8, 89.9, 90.0]}, "gap_eV": {"r²SCAN+rVV10": 4.24, "r²SCAN": 4.28, "PBEsol": 3.73, "LDA": 3.7, "HSE06": 5.36}, "last_filled_and_first_empty_levels'_shifts_from_the_polar_phase_eV": {"HSE06": [-0.11, 0.14]}, "lowest_sites_found": [{"what": "anion vacancy", "bonded_sites": ["Sr", "Zr", "Zr"], "nearest_dopant_A": 2.0}]}, "tetragonal (P4₂/nmc)": {"search": "PET-MAD relaxed 18 starts, of which 18 kept this phase, and r²SCAN+rVV10 refined 3.", "r²SCAN+rVV10": {"a_b_c_A": [5.229, 5.015, 5.12], "angles_deg": [89.4, 90.3, 90.0], "volume_per_cation_site_A3": 33.56, "by_element": {"Sr": {"coordination": 6.8, "bond_A": 2.43, "bader_charge_e": 1.59}, "Zr": {"coordination": 6.6, "bond_A": 2.145, "bader_charge_e": 2.69}, "O": {"coordination": 3.3, "bond_A": 2.148, "bader_charge_e": -1.35}}, "mean_stress_in_the_plane_GPa": -3.1, "rms_shift_from_the_pure_phase_A": 0.14, "share_of_Hf_and_Zr_with_eight_bonds_of_those_that_vacancies_allow": 1.0}, "r²SCAN": {"a_b_c_A": [5.244, 5.027, 5.133], "angles_deg": [89.4, 90.2, 90.0]}, "PBEsol": {"a_b_c_A": [5.214, 5.005, 5.106], "angles_deg": [89.4, 90.2, 90.0]}, "LDA": {"a_b_c_A": [5.17, 4.971, 5.061], "angles_deg": [89.5, 90.2, 90.0]}, "gap_eV": {"r²SCAN+rVV10": 4.39, "r²SCAN": 4.42, "PBEsol": 3.9, "LDA": 3.88, "HSE06": 5.52}, "last_filled_and_first_empty_levels'_shifts_from_the_polar_phase_eV": {"HSE06": [-0.05, 0.35]}, "lowest_sites_found": [{"what": "anion vacancy", "bonded_sites": ["Sr", "Zr", "Zr", "Zr"], "nearest_dopant_A": 2.1}]}, "best-oriented polar": {"search": "PET-MAD relaxed 20 starts, of which 20 kept this phase, and r²SCAN+rVV10 refined 3.", "r²SCAN+rVV10": {"a_b_c_A": [5.229, 5.015, 5.14], "volume_per_cation_site_A3": 33.7, "by_element": {"Sr": {"coordination": 6.3, "bond_A": 2.435, "bader_charge_e": 1.59}, "Zr": {"coordination": 6.7, "bond_A": 2.136, "bader_charge_e": 2.68}, "O": {"coordination": 3.4, "bond_A": 2.136, "bader_charge_e": -1.35}}, "mean_stress_in_the_plane_GPa": -4.5}, "r²SCAN": {"a_b_c_A": [5.244, 5.027, 5.153]}, "PBEsol": {"a_b_c_A": [5.214, 5.005, 5.129]}, "LDA": {"a_b_c_A": [5.17, 4.971, 5.09], "angles_deg": [90.0, 90.1, 90.0]}, "gap_eV": {"r²SCAN+rVV10": 4.01, "r²SCAN": 4.04, "PBEsol": 3.55, "LDA": 3.53, "HSE06": 5.12}, "last_filled_and_first_empty_levels'_shifts_from_the_polar_phase_eV": {"HSE06": [0.0, 0.0]}}, "non-polar orthorhombic (Pbcn)": {"not_found": "It wasn't found without stress, so it wasn't tried as a film."}}, "r²SCAN+rVV10_structure_of_the_polar_phase": {"cell_A": [[10.457, 0.0, 0.0], [0.0, 10.03, 0.0], [-0.015, -0.001, 10.28]], "fractional_positions": {"Sr": "0.0001 0.9868 0.9997", "Zr": "0.0182 0.0104 0.4980; 0.9869 0.2407 0.2464; 0.9865 0.2418 0.7500; 0.0157 0.5158 0.0017; 0.0181 0.5053 0.4972; 0.9852 0.7398 0.2570; 0.9903 0.7338 0.7317; 0.2342 0.0119 0.2515; 0.2347 0.0112 0.7509; 0.2609 0.2384 0.9984; 0.2666 0.2407 0.4996; 0.2352 0.5107 0.2487; 0.2357 0.5079 0.7520; 0.2702 0.7439 0.9997; 0.2705 0.7436 0.5010; 0.5171 0.0122 0.9996; 0.5181 0.0118 0.4991; 0.4832 0.2423 0.2491; 0.4846 0.2412 0.7494; 0.5107 0.5054 0.0010; 0.5168 0.5088 0.5020; 0.4834 0.7426 0.2523; 0.4862 0.7426 0.7500; 0.7367 0.0148 0.2464; 0.7371 0.0133 0.7458; 0.7660 0.2444 0.9996; 0.7687 0.2417 0.4988; 0.7347 0.5065 0.2539; 0.7362 0.5090 0.7542; 0.7472 0.7377 0.0123; 0.7640 0.7432 0.5028", "O": "0.1348 0.1483 0.1293; 0.1197 0.1486 0.3763; 0.1328 0.1451 0.6226; 0.1252 0.1572 0.8688; 0.0660 0.4162 0.1800; 0.1858 0.4106 0.4295; 0.0682 0.4129 0.6790; 0.1851 0.4177 0.9351; 0.1318 0.6536 0.1249; 0.1201 0.6450 0.3765; 0.1358 0.6448 0.6224; 0.1131 0.6512 0.8733; 0.0701 0.9104 0.2165; 0.1912 0.9167 0.4462; 0.0621 0.9142 0.6923; 0.1969 0.9050 0.9240; 0.3841 0.1052 0.1234; 0.3700 0.1061 0.3755; 0.3847 0.1063 0.6248; 0.3700 0.1039 0.8749; 0.3169 0.3414 0.1820; 0.4359 0.3399 0.4328; 0.3173 0.3411 0.6811; 0.4326 0.3391 0.9295; 0.3830 0.6052 0.1273; 0.3689 0.6058 0.3761; 0.3849 0.6054 0.6264; 0.3665 0.6071 0.8756; 0.3209 0.8428 0.1809; 0.4374 0.8416 0.4301; 0.3195 0.8399 0.6819; 0.4469 0.8381 0.9333; 0.6301 0.1478 0.1238; 0.6200 0.1460 0.3730; 0.6335 0.1483 0.6232; 0.6159 0.1444 0.8745; 0.5665 0.4095 0.1810; 0.6842 0.4106 0.4316; 0.5690 0.4129 0.6850; 0.6845 0.4163 0.9333; 0.6279 0.6416 0.1322; 0.6170 0.6466 0.3797; 0.6360 0.6453 0.6303; 0.6133 0.6434 0.8794; 0.5766 0.9049 0.1737; 0.6873 0.9115 0.4277; 0.5697 0.9112 0.6788; 0.7073 0.9142 0.9298; 0.8730 0.1181 0.1304; 0.8713 0.1037 0.3753; 0.8845 0.1065 0.6224; 0.8598 0.1225 0.8662; 0.8193 0.3475 0.1782; 0.9344 0.3405 0.4269; 0.8168 0.3440 0.6759; 0.9290 0.3572 0.9217; 0.8781 0.6084 0.1257; 0.8664 0.6067 0.3770; 0.8833 0.6005 0.6244; 0.8695 0.6449 0.8792; 0.8300 0.8498 0.1658; 0.9373 0.8340 0.4430; 0.8204 0.8410 0.6840"}}, "run_times": ["one phase's search with PET-MAD, and its r²SCAN+rVV10 relaxations in our DFT code, 5 runs (95 atoms): 446 to 1,224 s each on 4 vCPUs (AMD EPYC).", "one phase's search with PET-MAD, and its r²SCAN+rVV10 relaxations in our DFT code, 5 runs (95 atoms): 501 to 1,736 s each on 8 vCPUs (AMD EPYC, Intel Xeon).", "tighter r²SCAN+rVV10 relaxations of the phases in our DFT code, 6 runs (95 atoms): 56 to 233 s each on 8 vCPUs (AMD EPYC, Intel Xeon).", "one phase's r²SCAN+rVV10 relaxations in our DFT code as a clamped film, with starts and steps from PET-MAD, 5 runs (95 atoms): 124 to 553 s each on 8 vCPUs (AMD EPYC, Intel Xeon).", "r²SCAN+rVV10 single points in our DFT code, with a search for lower electronic states and Bader charges (95 atoms): 3,222 s on 8 vCPUs (Intel Xeon).", "the phases, bands and saddle relaxed again in r²SCAN, in our DFT code, with steps from PET-MAD (95 atoms): 3,133 s on 8 vCPUs (Intel Xeon).", "tighter r²SCAN relaxations of the phases in our DFT code (95 atoms): 582 s on 8 vCPUs (Intel Xeon).", "r²SCAN single points in our DFT code, with a search for lower electronic states (95 atoms): 1,674 s on 8 vCPUs (Intel Xeon).", "the phases, bands and saddle relaxed again in PBEsol, in our DFT code, with steps from PET-MAD (95 atoms): 1,155 s on 8 vCPUs (Intel Xeon).", "tighter PBEsol relaxations of the phases in our DFT code (95 atoms): 934 s on 8 vCPUs (Intel Xeon).", "PBEsol single points in our DFT code, with a search for lower electronic states (95 atoms): 182 s on 8 vCPUs (AMD EPYC 9755).", "the phases, bands and saddle relaxed again in LDA, in our DFT code, with steps from PET-MAD (95 atoms): 4,220 s on 8 vCPUs (Intel Xeon).", "tighter LDA relaxations of the phases in our DFT code (95 atoms): 218 s on 8 vCPUs (Intel Xeon).", "LDA single points in our DFT code, with a search for lower electronic states (95 atoms): 424 s on 8 vCPUs (Intel Xeon).", "HSE06 single points in our DFT code, with a search for lower electronic states (95 atoms): 2,545 s on 16 vCPUs (Intel Xeon)."]}